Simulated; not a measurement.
{"material": "amorphous Si₈₇Y₈B₅ oxide", "family": "silicate glasses and oxynitrides", "design": {"base": "Si", "second": "Y", "second_percent": 8, "third": "B", "third_percent": 5, "fourth": null, "fourth_percent": 0, "nitrogen": 0}, "nominal_atomic_percent": {"B": 1.7, "O": 65.93, "Si": 29.64, "Y": 2.73}, "method": "One cell of this glass, which learned potentials quenched from the melt and DFT then relaxed. One cell's values scatter about the glass's. Springs kept the hot anions from pairing. So fast a quench leaves more disorder than a real glass has, and the composition may really crystallise or unmix. VASP then calculated the cells in r²SCAN+rVV10 at one k-point, without spin. A cell counts as relaxed if no force is over 0.15 eV/Å. A learned potential proposes how the ions follow a strain or a field, and directions in which it slides are pinned. That can leave one cell's modulus a fifth too high. The moduli are Voigt's averages, an upper bound. Neighbours are counted within 1.32 times the cation's usual distance to its three nearest anions, and their means are over the cations. The mean bond length averages each kind of bond's median. The formation energy is from the elements' crystals and molecules, whose runs had their own cutoff and k-meshes, with no correction. The electrons' responses are plain r²SCAN's. The spectrum is of independent electrons on a finer mesh, with the empty bands raised by HSE06's shift. Tauc's line is fitted where α is 30,000 to 200,000 per cm, and no gap is given where it ends well below the cells' lowest transitions. The index is at 633 nm, from ε∞ in a finite field, with that spectrum's dispersion.", "check_against_measurements": {"summary": "Against measurements on dense films and bulk glasses of oxides and oxynitrides, this method's mean error, and its root-mean-square error in a change, were: density 1% low and 5% (45 cases); Young's modulus 18% low and 21% (29 cases); index 1% high and 3% (34 cases); dielectric constant κ 3% low and 37% (76 cases); Tauc gap 13% low and 23% (31 cases, and 1 with no value). Over amorphous materials of all sorts, they were 1% high and 2% for 50 bond lengths, and 1% high and 13% for 53 coordination numbers. No formation energy or thermal conductivity was compared.", "properties": {"density": {"bar": "met", "least_change_taken_as_resolved": "12%"}, "Young's modulus": {"bar": "missed, with an error in a change of 21% (23% among films), against a bar of 11% and 64% for predicting no change", "least_change_taken_as_resolved": "26%"}, "refractive index": {"bar": "missed, with an error in a change of 4.1% among films, against a bar of 3.5% and 19% for predicting no change", "least_change_taken_as_resolved": "7%"}, "dielectric constant κ": {"bar": "missed, with an error in a change of 37% (45% among films), against a bar of 15% and 90% for predicting no change", "least_change_taken_as_resolved": "57%"}, "Tauc gap": {"bar": "missed, with an error in a change of 23%, against a bar of 9% and 39% for predicting no change", "least_change_taken_as_resolved": "26%"}, "mean bond length": {"bar": "missed, with an error in a change of 2.7% among films, against a bar of 2% and 22% for predicting no change", "least_change_taken_as_resolved": "4%"}, "mean coordination number": {"bar": "missed, with an error in a change of 13% (15% among films), against a bar of 10% and 69% for predicting no change", "least_change_taken_as_resolved": "17%"}}}, "atoms_in_the_cell": {"B": 2, "O": 67, "Si": 29, "Y": 4}, "density_g_per_cm3": 2.742, "youngs_modulus_gpa": 78.772, "mean_coordination": 4.143, "mean_bond_length_angstrom": 1.722, "formation_energy_ev_per_atom": -3.035, "static_dielectric_constant": 5.211, "refractive_index": 1.565, "tauc_gap_ev": 6.961, "bulk_modulus_gpa": 55.551, "shear_modulus_gpa": 31.168, "electronic_dielectric_constant": 2.418, "hse06_gap_between_levels_at_gamma_ev": 6.295, "failures": [], "structure_from_the_learned_potential": {"cubic_cell_side_angstrom": 11.11, "positions_angstrom": {"B": [[10.383, 10.608, 1.065], [8.81, 6.156, 9.792]], "O": [[5.75, 9.38, 9.539], [10.354, 2.941, 3.57], [3.159, 5.379, 4.85], [8.812, 5.075, 3.262], [3.769, 8.377, 4.844], [5.779, 11.021, 0.396], [2.413, 4.504, 2.48], [8.894, 9.591, 7.848], [2.55, 3.871, 7.028], [0.12, 5.868, 4.447], [4.692, 4.286, 0.46], [6.718, 5.155, 6.832], [5.203, 0.777, 2.771], [4.923, 10.588, 5.005], [0.673, 10.781, 1.033], [1.795, 2.576, 9.891], [4.625, 9.306, 2.054], [7.328, 10.922, 4.049], [6.845, 2.829, 10.63], [9.451, 4.458, 0.935], [7.036, 0.144, 7.082], [4.936, 6.938, 0.89], [10.236, 2.859, 9.797], [5.999, 6.989, 8.524], [10.014, 9.302, 1.302], [5.263, 4.38, 9.025], [2.294, 10.389, 5.601], [3.065, 7.084, 2.684], [6.725, 2.666, 7.387], [1.406, 2.899, 4.977], [5.908, 1.756, 5.207], [1.644, 1.249, 7.038], [9.09, 9.407, 5.246], [8.859, 6.966, 1.358], [0.698, 5.038, 9.744], [9.558, 0.511, 0.891], [1.131, 7.75, 9.674], [0.724, 3.441, 0.815], [2.81, 8.523, 0.432], [3.208, 0.385, 1.267], [2.172, 9.899, 3.109], [6.529, 8.564, 5.077], [1.121, 8.208, 4.804], [3.636, 7.873, 9.148], [4.883, 5.231, 2.903], [8.26, 3.505, 5.29], [4.587, 1.102, 7.518], [4.91, 8.975, 7.125], [0.001, 3.104, 7.291], [4.292, 2.199, 10.373], [9.304, 1.199, 7.998], [7.921, 2.626, 2.695], [2.391, 10.174, 9.499], [1.573, 6.323, 6.659], [8.845, 3.902, 7.806], [4.199, 5.846, 7.164], [1.451, 1.438, 2.793], [7.724, 11.071, 9.691], [7.757, 5.538, 9.806], [6.927, 5.211, 1.354], [0.511, 6.475, 0.832], [10.404, 7.587, 6.537], [0.023, 10.125, 6.873], [7.991, 8.706, 2.942], [7.559, 9.05, 0.341], [9.913, 6.832, 9.811], [0.094, 0.697, 4.913]], "Si": [[8.729, 3.482, 3.744], [9.839, 2.72, 8.209], [0.985, 0.026, 6.119], [9.875, 9.113, 6.632], [1.812, 11.076, 2.084], [0.342, 6.526, 10.37], [5.592, 5.538, 7.947], [5.069, 8.29, 8.573], [5.884, 0.505, 4.213], [5.965, 1.378, 6.818], [2.45, 8.645, 9.942], [0.475, 6.914, 5.581], [5.063, 9.08, 5.545], [6.741, 10.106, 10.556], [8.243, 11.061, 8.145], [7.627, 3.834, 6.753], [7.749, 9.386, 4.363], [1.409, 2.842, 6.594], [8.453, 5.453, 1.688], [8.605, 8.551, 1.471], [2.864, 5.382, 6.434], [2.371, 9.15, 4.554], [4.736, 10.864, 1.604], [0.484, 1.989, 4.012], [5.376, 5.458, 1.385], [0.558, 3.524, 10.317], [5.411, 3.374, 10.29], [3.341, 5.56, 3.284], [3.826, 7.956, 1.524]], "Y": [[3.077, 0.994, 8.958], [0.2, 5.086, 2.381], [2.837, 2.862, 0.918], [8.59, 2.41, 0.609]]}}, "structure_relaxed_by_dft": {"cubic_cell_side_angstrom": 11.109, "positions_angstrom": {"B": [[10.399, 10.589, 1.002], [8.782, 6.155, 9.821]], "O": [[5.689, 9.412, 9.515], [10.35, 2.921, 3.575], [3.152, 5.391, 4.866], [8.831, 5.064, 3.274], [3.791, 8.381, 4.81], [5.794, 11.006, 0.408], [2.418, 4.492, 2.496], [8.871, 9.593, 7.822], [2.539, 3.868, 7.036], [0.129, 5.837, 4.472], [4.704, 4.276, 0.482], [6.729, 5.173, 6.859], [5.196, 0.797, 2.761], [4.94, 10.603, 4.989], [0.688, 10.765, 1.016], [1.802, 2.587, 9.893], [4.621, 9.305, 2.064], [7.344, 10.987, 4.052], [6.862, 2.821, 10.629], [9.451, 4.448, 0.938], [7.014, 0.16, 7.067], [4.949, 6.932, 0.902], [10.241, 2.837, 9.811], [5.977, 6.987, 8.567], [10.029, 9.263, 1.107], [5.265, 4.369, 9.045], [2.304, 10.373, 5.608], [3.058, 7.075, 2.674], [6.728, 2.679, 7.398], [1.402, 2.882, 4.983], [5.874, 1.796, 5.21], [1.641, 1.239, 7.05], [9.114, 9.44, 5.22], [8.842, 6.96, 1.379], [0.68, 5.035, 9.754], [9.567, 0.505, 0.917], [1.112, 7.748, 9.683], [0.723, 3.434, 0.832], [2.832, 8.512, 0.408], [3.208, 0.373, 1.263], [2.162, 9.888, 3.108], [6.559, 8.589, 4.98], [1.13, 8.189, 4.807], [3.596, 7.901, 9.084], [4.884, 5.233, 2.927], [8.289, 3.511, 5.324], [4.571, 1.131, 7.524], [4.969, 8.94, 7.075], [11.099, 3.09, 7.293], [4.298, 2.188, 10.407], [9.29, 1.201, 7.984], [7.905, 2.625, 2.725], [2.355, 10.187, 9.506], [1.573, 6.33, 6.682], [8.844, 3.914, 7.851], [4.202, 5.832, 7.179], [1.445, 1.423, 2.792], [7.708, 11.059, 9.675], [7.719, 5.555, 9.855], [6.929, 5.19, 1.391], [0.513, 6.471, 0.845], [10.384, 7.583, 6.523], [0.031, 10.107, 6.887], [8.072, 8.838, 2.869], [7.527, 8.997, 0.278], [9.894, 6.817, 9.824], [0.098, 0.679, 4.924]], "Si": [[8.733, 3.477, 3.769], [9.833, 2.714, 8.223], [0.993, 0.01, 6.132], [9.869, 9.116, 6.619], [1.813, 11.063, 2.079], [0.329, 6.524, 10.381], [5.589, 5.536, 7.973], [5.051, 8.295, 8.546], [5.885, 0.548, 4.207], [5.949, 1.403, 6.819], [2.431, 8.653, 9.928], [0.474, 6.903, 5.594], [5.096, 9.082, 5.494], [6.719, 10.093, 10.529], [8.225, 11.065, 8.126], [7.638, 3.849, 6.778], [7.786, 9.447, 4.314], [1.404, 2.832, 6.601], [8.455, 5.442, 1.703], [8.616, 8.552, 1.393], [2.86, 5.381, 6.453], [2.377, 9.138, 4.551], [4.737, 10.863, 1.607], [0.481, 1.969, 4.018], [5.382, 5.451, 1.406], [0.558, 3.52, 10.331], [5.419, 3.364, 10.311], [3.338, 5.559, 3.298], [3.831, 7.952, 1.521]], "Y": [[3.08, 0.994, 8.982], [0.203, 5.081, 2.397], [2.841, 2.859, 0.937], [8.586, 2.391, 0.646]]}}, "run_times": ["melt and quench on the learned potential PET-MAD-S 1.6 (with VASP's single points, to correct its pressure), 6 runs (100 to 102 atoms): 3,310 to 10,684 s each on 4 vCPUs (AMD EPYC, Intel Xeon).", "r²SCAN+rVV10 relaxation in VASP, 6 runs (100 to 102 atoms): 381 to 1,146 s each on 16 vCPUs (AMD EPYC, Intel Xeon).", "r²SCAN response to a field in VASP, 4 runs (100 to 102 atoms): 1,002 to 2,044 s each on 16 vCPUs (AMD EPYC, Intel Xeon).", "r²SCAN+rVV10 force constants in VASP, 4 runs (100 to 102 atoms): 573 to 819 s each on 16 vCPUs (AMD EPYC).", "r²SCAN+rVV10 elastic constants in VASP, with no result: 1,396 s on 16 vCPUs (AMD EPYC).", "HSE06 levels in VASP, 4 runs (100 to 102 atoms): 144 to 745 s each on 16 vCPUs (AMD EPYC).", "r²SCAN optical spectrum in VASP, 4 runs (100 to 102 atoms): 519 to 783 s each on 16 vCPUs (AMD EPYC, Intel Xeon).", "r²SCAN+rVV10 elastic constants in VASP, 5 runs (100 to 102 atoms): 810 to 1,626 s each on 16 vCPUs (AMD EPYC, Intel Xeon).", "r²SCAN response to a field in VASP (again, by damped steps, as the Born charges had missed their sum rule) (100 atoms): 2,376 s on 16 vCPUs (AMD EPYC)."]}